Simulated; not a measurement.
{"formula": "MgMn5Br12", "space_group": "C2/m", "property": "relaxed structure and formation energy", "method": {"name": "r²SCAN+U+rVV10 (U = 1.7 eV on Mn)", "program": "dft", "known_error": "On oxides and halides with a U in our tests, it missed measured formation enthalpies by 0.03 eV per atom and volumes by 2% on average. Its competing phases and elements may have used any of our builds. Put on one zero, their energies agreed within 0.13 meV per atom in nine of ten, but about one magnetic run in fifty ended in another state."}, "notes": ["A learned potential took the relaxation's first steps, and DFT finished it. No distortion of lower symmetry was looked for, except any that an order of spins or orbitals brings, so the crystal may be unstable against one.", "The hull is built from a list of measured and predicted phases of these elements, in the same method. Most of those were relaxed by a learned potential and then loosely by DFT, which in a few left the potential's cell as it was.", "The energies of the metals with a U, and of O₂, F₂ and Cl₂, each have a shift that is fitted to measured formation enthalpies.", "A label such as Mn1 counts that element's sites, in the structure's order.", "The formation energy is relative to hcp Mg, Mn's fitted energy and solid Br₂.", "Our list of phases has no other structure of this formula, so none was compared.", "In our tests on five chlorides and bromides, the gap in r²SCAN with a U was up to 1.5 eV too narrow.", "r²SCAN+U+rVV10 can choose the wrong magnetic order, or give one to a crystal that really has none."], "caution": "Some of these results are doubtful; see the notes after them.", "structure": {"cell": {"a": 6.678, "b": 11.568, "c": 12.71, "beta": 100.08}, "sites": [["Mg", "2a", 0, 0, 0], ["Mn", "2d", 0, 0.5, 0.5], ["Mn", "4g", 0, 0.3333, 0], ["Mn", "4h", 0, 0.1667, 0.5], ["Br", "4i", 0.2072, 0, 0.6214], ["Br", "4i", 0.3709, 0, 0.1206], ["Br", "8j", 0.1252, 0.1654, 0.8794], ["Br", "8j", 0.2071, 0.3333, 0.6214]], "relaxed_in": "r²SCAN+U+rVV10 (U = 1.7 eV on Mn)", "before_relaxation": {"source": "a guess, made by putting other elements into another crystal's structure, and relaxing or resizing it with learned potentials", "space_group": "C2/m", "cell": {"a": 6.706, "b": 11.695, "c": 14.018, "beta": 90.47}, "sites": [["Mg", "2a", 0, 0, 0], ["Mn", "2d", 0, 0.5, 0.5], ["Mn", "4g", 0, 0.3334, 0], ["Mn", "4h", 0, 0.1667, 0.5], ["Br", "4i", 0.1685, 0, 0.6071], ["Br", "4i", 0.3342, 0, 0.1068], ["Br", "8j", 0.1636, 0.1659, 0.8934], ["Br", "8j", 0.1684, 0.3333, 0.6072]]}}, "values": {"formation_energy_eV_per_atom": -1.334, "energy_above_hull_meV_per_atom": 0, "band_gap_eV": 3.5, "density_g_per_cm3": 4.32, "volume_Å3_per_atom": 26.86, "magnetic_order": "ferrimagnetic", "kind_of_order_is_decided_in_this_method": false, "net_moment_μB_per_formula_unit": 5.0, "dimensions_of_bonding": 2, "is_polar": false, "nearest_neighbours_Å": {"Mg–Br": 2.68, "Mn–Br": 2.69}, "neighbours": {"Mg": "6 Br at 2.68 Å [MgBr₆ octahedron]", "Mn1, Mn2 and Mn3": "6 Br at 2.69 to 2.70 Å [MnBr₆ octahedron]", "Br1 and Br4": "3 Mn at 2.69 to 2.70 Å", "Br2 and Br3": "1 Mg at 2.68 Å and 2 Mn at 2.70 Å"}, "shortest_distances_of_other_pairs_Å": {"Mn–Mn": 3.86, "Mg–Mn": 3.86}, "lowest_mixture_of_other_formulas": [{"formula": "MnBr2", "space_group": "P-3m1", "share_of_atoms": 0.833, "formation_energy_eV_per_atom": -1.259, "structure_is_from": "the Materials Project"}, {"formula": "MgBr2", "space_group": "P-3m1", "share_of_atoms": 0.167, "formation_energy_eV_per_atom": -1.71, "structure_is_from": "the Materials Project"}], "energy_above_that_mixture_meV_per_atom": 0}, "notes_on_the_results": {"notes": ["Through its 6 Br, Mg shares edges with 6 Mn. Through their 6 Br, Mn1 and Mn3 each share edges with 6 Mn. Through its 6 Br, Mn2 shares edges with 3 Mg and 3 Mn.", "The strongest bonds, judged by their lengths, form layers, and the shortest contact between those is Br–Br at 3.92 Å.", "The magnetic order is undecided, since the lowest states are too close to rank with confidence.", "The gap depends on the order: in r²SCAN+U+rVV10 and on the same k-points, another state, with opposed spins and no net moment, has a gap that is 0.38 eV wider.", "Occupations of the d shells' natural orbitals, out of 1 for each spin, with U = 1.7 eV on Mn: Mn1, majority 1.00 × 5 and minority 0.10 × 2, 0.02 × 3; Mn2, majority 1.00 × 5 and minority 0.10 × 2, 0.02 × 3; Mn3, majority 1.00 × 5 and minority 0.10 × 2, 0.02 × 3.", "Whether the band gap is direct is left open, since the calculated cell is nearly 3 copies of a smaller one, whose bands it folds together."]}, "run_times": {"relaxation_and_ground_state": ["The learned potential PET-OMat, first guess at the structure, which DFT may not use (18 atoms): 9 s on 4 vCPUs (Intel Xeon).", "r²SCAN+U+rVV10 single point (18 atoms, 16 k-points, spin-polarised): 24 s on 4 vCPUs (Intel Xeon).", "r²SCAN+U+rVV10 single point, 37 runs (spin-polarised, light settings): from 6 s (18 atoms, 24 k-points) to 31 s (36 atoms, 36 k-points) on 16 vCPUs, summing to 9.3 min.", "r²SCAN+U+rVV10 relaxation, 6 runs (spin-polarised): from 11 s (18 atoms, 24 k-points, 2 steps) to 1.9 min (36 atoms, 48 k-points, 4 steps) on 16 vCPUs, summing to 4.5 min.", "r²SCAN+U+rVV10 single point with band energies, 2 runs (18 atoms, 96 k-points, spin-polarised): 30 s (bands at 65 k-points) and 31 s (bands at 68 k-points) on 16 vCPUs.", "Together these used 4.0 vCPU-hours."]}}